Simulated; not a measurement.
{"formula": "MoCl4", "space_group": "P-31m", "property": "magnetic ground state among collinear orders", "method": {"name": "r²SCAN+U+rVV10 (U = 2.7 eV on Mo)", "program": "dft", "known_error": "On oxides and halides with a U in our tests, it told rightly whether a magnet has a net moment or is an antiferromagnet in 158 of 184, missed measured ordered moments by 0.3 μB on average, and gave an order to 10 of 11 that really have none. Its competing phases and elements may have used any of our builds. Put on one zero, their energies agreed within 0.13 meV per atom in nine of ten, but about one magnetic run in fifty ended in another state."}, "notes": ["The moments are spins alone, and a site's is that within a sphere whose radius is about 0.4 of its atom's shortest bond. That holds only a third to three quarters of a 4d or 5d ion's spin.", "A label such as Cl2 counts that element's sites, in the structure's order."], "caution": "Some of these results are doubtful; see the notes after them.", "structure": {"cell": {"a": 12.193, "c": 5.861}, "sites": [["Mo", "6i", 0.1751, 0.8249, 0], ["Cl", "6k", 0.1709, 0, 0.2176], ["Cl", "6k", 0.3342, 0, 0.7641], ["Cl", "12l", 0.1672, 0.4888, 0.2469]], "relaxed_in": "r²SCAN+U+rVV10 (U = 2.7 eV on Mo)", "starting_structure": "a calculated one from the Materials Project"}, "values": {"magnetic_order": "antiferromagnetic", "kind_of_order_is_decided_in_this_method": true, "net_moment_μB_per_formula_unit": 0.0, "site_moments_μB": {"Mo": [1.37, -1.37], "Cl2": [0.03, -0.03]}, "list_of_orders": [{"order": "the ground state's order (spins opposed in none of the Mo–Mo pairs at 3.70 Å, 2/3 at 5.79 Å, none at 5.86 Å and 2/3 at 6.87 Å)", "energy_meV_per_magnetic_atom": -1.8}, {"order": "spins opposed in none of the Mo–Mo pairs at 3.70 Å, 2/3 at 5.79 Å, all at 5.86 Å and 2/3 at 6.87 Å", "energy_meV_per_magnetic_atom": -1.1}, {"order": "parallel spins", "energy_meV_per_magnetic_atom": 0}, {"order": "spins opposed in none of the Mo–Mo pairs at 3.70 Å, none at 5.79 Å, all at 5.86 Å and none at 6.87 Å", "energy_meV_per_magnetic_atom": 0.6}, {"order": "spins opposed in all of the Mo–Mo pairs at 3.70 Å, none at 5.79 Å, none at 5.86 Å and all at 6.87 Å", "energy_meV_per_magnetic_atom": 10.0}]}, "ground_state": {"method": "r²SCAN+U+rVV10", "program": "dft", "energy_above_hull_meV_per_atom": 5}, "notes_on_the_results": {"notes": ["By their coarse meshes of k-points, the list's energies can be several meV off.", "Spins are parallel out to 3.70 Å, and opposed in 2/3 of the Mo–Mo pairs at 5.79 Å and in none at 5.86 Å.", "This is the lowest state found from 15 collinear starts. The list's distances and energies, per Mo, are from rougher runs with fewer k-points, on the structure relaxed from parallel spins. With the full k-points, and relaxed only where that promised a gain, this state lies 1.8 meV per Mo below parallel spins. Relaxing this order promised next to no gain, so its structure is the one to which the parallel start relaxed. The list leaves out further states, from +1.5 up.", "The electrons with a U may settle in several states, and this is the lowest that a search found in this cell.", "A U works against bonds between atoms of Mo or W, and favours moments in their place. In our tests the U stretched the Mo–Mo pairs of four halides 0.6 to 0.7 Å beyond their measured lengths, which r²SCAN alone missed by 0.2 to 0.3. It stretched two other crystals' by 0.2, and left several as they were. In this crystal, atoms of Mo or W have moments, and their polyhedra share edges or faces. Not all such neighbours really bond. But if these do, their moments, their couplings and the gap may be false, and a form with shorter bonds may be more stable.", "The gap in r²SCAN+U+rVV10 may be too narrow, but a U on Mo or W can also open a gap in a crystal that is really a metal."]}}